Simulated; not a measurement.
{"formula": "ScZrSe2", "space_group": "Imm2", "property": "Bader charges", "method": {"name": "r²SCAN, with Bader's analysis of the density", "program": "our DFT code", "known_error": "In our tests on over 100 crystals, our DFT code's and VASP's mean charges of an element differed by 0.01 e in the median, and by about 0.3 e at most, in perchlorates, where our DFT code's match a calculation with all the electrons."}, "notes": ["A Bader charge is not an oxidation state: in a salt it's usually smaller, and in an alloy it also counts how the atoms share the space.", "Our own script averages the atoms' charges, and gives any maximum of the density on a bond between two like atoms of a non-metal or metalloid to those atoms.", "Electrons between the atoms, as in an electride, count as an atom's unless the density has a maximum there.", "The remaining notes are on the crystal's structure and ground state.", "r²SCAN can give a metal moments that are too large, or that the real one lacks, and can choose the wrong order."], "caution": "The crystal's structure or ground state is in some doubt; see the notes after the results.", "structure": {"cell": {"a": 3.575, "b": 3.623, "c": 12.573}, "sites": [["Sc", "2a", 0, 0, 0], ["Zr", "2b", 0, 0.5, 0.258], ["Se", "2a", 0, 0, 0.4209], ["Se", "2b", 0, 0.5, 0.6688]], "relaxed_in": "r²SCAN", "starting_structure": "a calculated one from the Alexandria database"}, "values": {"mean_charges_e": {"Sc": 1.5, "Zr": 1.3, "Se": -1.4}, "mean_basin_volumes_Å3": {"Sc": 12.0, "Zr": 17.6, "Se": 25.9}}, "ground_state": {"method": "r²SCAN", "program": "our DFT code", "energy_above_hull_meV_per_atom": 80, "magnetic_order": "ferromagnetic", "kind_of_order_is_decided_in_this_method": false}, "notes_on_the_results": {"notes": ["The remaining notes are on the crystal's structure and ground state.", "The magnetic order is undecided, since the lowest states are too close to rank with confidence."]}, "run_times": {"this_property": ["Our DFT code, r²SCAN single point with Bader charges (4 atoms, 2,688 k-points, spin-polarised): 97 s on 16 vCPUs (Intel Xeon)."]}}